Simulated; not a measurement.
{"formula": "Hf7TiO16", "space_group": "P-1", "property": "Seebeck coefficient against doping and temperature", "of": {"carriers": "electrons"}, "method": {"name": "Boltzmann equation at a constant relaxation time, on HSE06's bands without spin–orbit coupling, as our own script fitted them to its levels and r²SCAN's", "program": "The DFT code and BoltzTraP2 26.3.1", "known_error": "In our only tests with gaps over 1 eV in r²SCAN, on three oxides and TiCoSb, whose gaps reach 2.2 eV, it fell short of all 14 measured coefficients, typically by a third. Those tests were with spin–orbit coupling."}, "notes": ["BoltzTraP2 interpolated the bands from 298 k-points that symmetry leaves distinct, and misses further points near the edges by about 2 meV.", "Each mass is that of one parabolic band with as many electrons and the same conductivity or Seebeck coefficient.", "The values without an axis are for grains of all orientations side by side. In so low a symmetry the axes are the conductivity's principal ones, which are found anew at each doping and temperature.", "While one sign of carrier conducts, the coefficient depends on how the relaxation time changes with energy, and not on its length. The second set of values has scattering in proportion to the density of states, which in doped crystals missed measurements by more, nearly always falling short, and sometimes had the wrong sign.", "Doping only moves the Fermi level in the static crystal's bands, which is crude at 10²¹ per cm³. Phonon drag and polarons are left out, and whether the crystal can be so doped or so heated isn't calculated.", "The remaining notes are on the crystal's structure and ground state.", "In a wide-gap oxide of Ti, V, Nb, Ta, Mo or W, the gap in r²SCAN is typically 0 to 15% below the measured edge of absorption, by our tests."], "caution": "Some of these results are doubtful; see the notes after them.", "values": {"net_doping_per_cm3": [1e+18, 1e+19, 1e+20, 1e+21], "seebeck_coefficient_microvolt_per_K": {"300 K": [-757, -559, -360, -159], "600 K": [-794, -595, -397, -195], "900 K": [-813, -615, -416, -215]}, "seebeck_coefficient_with_scattering_by_density_of_states_microvolt_per_K": {"300 K": [-771, -572, -374, -176], "600 K": [-800, -602, -403, -200], "900 K": [-816, -617, -418, -216]}, "seebeck_coefficient_by_axis_microvolt_per_K": {"best conducting": {"300 K": [-745, -546, -347, -144], "600 K": [-782, -584, -385, -189], "900 K": [-824, -626, -428, -232]}, "second": {"300 K": [-737, -539, -340, -139], "600 K": [-822, -624, -425, -214], "900 K": [-812, -614, -414, -207]}, "third": {"300 K": [-814, -615, -416, -210], "600 K": [-780, -582, -383, -181], "900 K": [-799, -601, -402, -199]}}, "conductivity_over_relaxation_time_1e18_per_ohm_m_s": {"300 K": [0.0006, 0.006, 0.059, 0.51], "600 K": [0.00037, 0.0037, 0.037, 0.33], "900 K": [0.00028, 0.0028, 0.027, 0.25]}, "conductivity_over_relaxation_time_by_axis_1e18_per_ohm_m_s": {"best conducting": {"300 K": [0.00078, 0.0078, 0.077, 0.64], "600 K": [0.00043, 0.0043, 0.043, 0.38], "900 K": [0.00032, 0.0032, 0.032, 0.3]}, "second": {"300 K": [0.00062, 0.0062, 0.061, 0.49], "600 K": [0.00034, 0.0034, 0.034, 0.33], "900 K": [0.00028, 0.0027, 0.027, 0.25]}, "third": {"300 K": [0.0004, 0.004, 0.04, 0.4], "600 K": [0.00034, 0.0034, 0.033, 0.29], "900 K": [0.00024, 0.0024, 0.023, 0.21]}}, "fermi_level_above_the_conduction_band_bottom_eV": {"300 K": [-0.19, -0.13, -0.07, -0.01], "600 K": [-0.42, -0.3, -0.18, -0.05], "900 K": [-0.65, -0.48, -0.29, -0.11]}, "conductivity_mass_in_electron_masses": {"300 K": [47, 47, 48, 55], "600 K": [76, 76, 77, 84], "900 K": [100, 100, 100, 110]}, "seebeck_mass_in_electron_masses": {"300 K": [7.7, 7.7, 7.6, 6.7], "600 K": [5.1, 5.1, 5.1, 4.6], "900 K": [4.0, 4.0, 3.9, 3.6]}, "highest_power_factor_over_relaxation_time_1e10_W_per_m_K2_s": {"300 K": 1.4, "600 K": 1.3, "900 K": 1.2}, "doping_at_that_power_factor_per_cm3": {"300 K": 7e+20, "600 K": 1e+21, "900 K": 1e+21}, "seebeck_coefficient_at_that_power_factor_microvolt_per_K": {"300 K": -193, "600 K": -198, "900 K": -215}, "gap_of_these_bands_eV": 4.57}, "structure": {"cell": {"a": 8.411, "b": 8.476, "c": 9.424, "alpha": 111.07, "beta": 107.69, "gamma": 104.98}, "sites": [["Hf", "2i", 0.1209, 0.3688, 0.0363], ["Hf", "2i", 0.124, 0.8671, 0.5358], ["Hf", "2i", 0.1643, 0.1606, 0.2839], ["Hf", "2i", 0.3313, 0.8396, 0.2135], ["Hf", "2i", 0.3337, 0.3446, 0.7198], ["Hf", "2i", 0.3742, 0.1289, 0.9658], ["Hf", "2i", 0.3745, 0.6322, 0.4668], ["Ti", "2i", 0.1717, 0.6536, 0.778], ["O", "2i", 0.0878, 0.8821, 0.1413], ["O", "2i", 0.0891, 0.3914, 0.6436], ["O", "2i", 0.0993, 0.3963, 0.266], ["O", "2i", 0.1119, 0.9006, 0.7664], ["O", "2i", 0.1325, 0.0999, 0.4898], ["O", "2i", 0.1333, 0.595, 0.9847], ["O", "2i", 0.2387, 0.6975, 0.6185], ["O", "2i", 0.244, 0.2041, 0.1148], ["O", "2i", 0.2573, 0.7997, 0.391], ["O", "2i", 0.2608, 0.303, 0.8926], ["O", "2i", 0.3617, 0.8979, 0.0081], ["O", "2i", 0.3671, 0.4058, 0.5154], ["O", "2i", 0.3897, 0.1007, 0.7346], ["O", "2i", 0.3894, 0.6017, 0.2362], ["O", "2i", 0.4049, 0.6212, 0.8593], ["O", "2i", 0.4131, 0.1202, 0.3599]], "relaxed_in": "r²SCAN", "starting_structure": "an ordered model of a disordered alloy, made by putting other elements into a structure from the Materials Project or the Crystallography Open Database and relaxing it with the learned potential PET-OMat"}, "ground_state": {"method": "r²SCAN", "program": "dft", "energy_above_hull_meV_per_atom": 16, "magnetic_order": "none"}, "notes_on_the_results": {"notes": ["The electrons are so heavy that they may hop rather than move in bands, which the calculation assumes.", "The bands are r²SCAN's, corrected by a fit to HSE06's own levels at 36 k-points. Near the edges the fit misses a point that is left out of it by about 1 meV, on average.", "The bands have a gap of 4.57 eV, against a gap of 3.30 eV in r²SCAN.", "Within 0.3 eV of their bottom, the conduction bands have minima at the zone-boundary point k = (0, 0.5, −0.5) (one valley), at the zone-boundary point k = (0.5, −0.5, 0.5) (one valley, 0.02 eV higher), at the zone-boundary point k = (0.5, −0.5, 0) (one valley, 0.15 eV higher) and at Γ (one valley, 0.20 eV higher). Here k is in the reciprocal axes of the conventional cell. Valleys with a barrier of under 15 meV between them count as one.", "These bands leave out spin–orbit coupling, which in so large a cell could need more than the 108 GiB of memory that we gave a run. It would change the coefficient wherever it splits or moves a band's edge. In the DFT code's r²SCAN, the bands have a gap of 3.30 eV with it, and a gap of 3.30 eV without.", "The highest power factor is sought among the dopings of 10¹⁷ to 10²¹ per cm³ that give the coefficient the carriers' own sign, and leave the Fermi level within 0.5 eV of the gap. At 900 K it is still rising at one of those limits."]}, "run_times": {"this_property": ["r²SCAN single point with band energies, 8 runs (48 atoms, 3×3×3 k-mesh): from 22 s (bands at 6 k-points) to 54 s (bands at 54 k-points) on 16 vCPUs (AMD EPYC), summing to 5.8 min.", "Gaussian-process model of a hybrid's correction to the bands, 3 runs: 2 to 4 s each on 4 vCPUs (AMD EPYC), summing to 9 s.", "HSE06 single point with band energies, 5 runs (48 atoms, 8 k-points, bands at 6 k-points, light settings): 69 to 79 s each on 16 vCPUs (AMD EPYC), summing to 6.2 min.", "BoltzTraP2, band interpolation and Boltzmann transport (48 atoms, 28 bands, 298 irreducible k-points): 8 s on 4 vCPUs (AMD EPYC).", "BoltzTraP2, band interpolation and search for valleys (48 atoms, 28 bands, 298 irreducible k-points): 3 s on 4 vCPUs (AMD EPYC).", "Together these used 3.2 vCPU-hours."]}}